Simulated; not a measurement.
{"formula": "LuAc2SbO7", "space_group": "Imma", "property": "relaxed structure and formation energy", "method": {"name": "r²SCAN", "program": "dft", "known_error": "On oxides and halides in our tests, it missed measured formation enthalpies by 0.07 eV per atom and volumes by 1% on average."}, "notes": ["A learned potential took the relaxation's first steps, and DFT finished it. No distortion of lower symmetry was looked for, except any that an order of spins or orbitals brings, so the crystal may be unstable against one.", "The values with spin–orbit coupling rest on a further run, with no atom moved. All the others leave it out.", "The hull is built from a list of measured and predicted phases of these elements, in the same method. Most of those were relaxed by a learned potential and then loosely by DFT, which in a few left the potential's cell as it was.", "A label such as Ac1 counts that element's sites, in the structure's order.", "Our list of phases has no other structure of this formula, so none was compared.", "Actinium has no stable isotope, so this crystal is radioactive.", "The gap in r²SCAN is typically 20 to 30% too narrow, by our tests.", "With spin–orbit coupling a gap in r²SCAN is usually too narrow, so it needn't be nearer the real one than the gap without."], "structure": {"cell": {"a": 7.771, "b": 7.819, "c": 11.013}, "sites": [["Lu", "4c", 0.25, 0.25, 0.25], ["Ac", "4a", 0, 0, 0], ["Ac", "4d", 0.25, 0.25, 0.75], ["Sb", "4b", 0, 0, 0.5], ["O", "4e", 0, 0.25, 0.1542], ["O", "4e", 0, 0.25, 0.5605], ["O", "4e", 0, 0.25, 0.8723], ["O", "16j", 0.1868, 0.0338, 0.378]], "relaxed_in": "r²SCAN", "before_relaxation": {"source": "a guess, made by putting other elements into another crystal's structure, and relaxing or resizing it with learned potentials", "space_group": "Imma", "cell": {"a": 7.747, "b": 7.815, "c": 10.983}, "sites": [["Lu", "4c", 0.25, 0.25, 0.25], ["Ac", "4a", 0, 0, 0], ["Ac", "4d", 0.25, 0.25, 0.75], ["Sb", "4b", 0, 0, 0.5], ["O", "4e", 0, 0.25, 0.1538], ["O", "4e", 0, 0.25, 0.5611], ["O", "4e", 0, 0.25, 0.8721], ["O", "16j", 0.1889, 0.0319, 0.3771]]}}, "values": {"formation_energy_eV_per_atom": -3.158, "energy_above_hull_meV_per_atom": 0, "cohesive_energy_eV_per_atom": 6.23, "band_gap_eV": 2.86, "gap_is_direct": false, "least_direct_gap_eV": 2.99, "density_g_per_cm3": 8.56, "volume_Å3_per_atom": 15.21, "magnetic_order": "none", "formation_energy_with_spin_orbit_eV_per_atom": -3.151, "band_gap_with_spin_orbit_eV": 2.76, "least_direct_gap_with_spin_orbit_eV": 2.79, "dimensions_of_bonding": 3, "is_polar": false, "nearest_neighbours_Å": {"Sb–O": 2.0, "Lu–O": 2.21, "Ac–O": 2.36}, "neighbours": {"Lu": "6 O (2 at 2.21 and 4 at 2.26 Å) [LuO₆ octahedron, angles 83 to 97°]", "Ac1": "8 O (2 at 2.41, 2 at 2.59 and 4 at 2.79 Å) [distorted AcO₈ cube]", "Ac2": "8 O (2 at 2.36, 4 at 2.67 and 2 at 2.85 Å, the nearest two 180° apart)", "Sb": "6 O (4 at 2.00 and 2 at 2.07 Å) [SbO₆ octahedron, angles 85 to 95°]", "O1": "2 Lu at 2.21 Å (123° apart) and 2 Ac at 2.59 Å", "O2": "2 Sb at 2.07 Å (142° apart) and 2 Ac at 2.85 Å", "O3": "4 Ac (2 at 2.36 and 2 at 2.41 Å)", "O4": "1 Sb at 2.00 Å, 1 Lu at 2.26 Å and 2 Ac at 2.67 and 2.79 Å"}, "shortest_distances_of_other_pairs_Å": {"Lu–Lu": 3.89, "Ac–Ac": 3.89, "Ac–Sb": 3.89, "Lu–Ac": 3.9, "Lu–Sb": 3.9, "Sb–Sb": 3.91}, "lowest_mixture_of_other_formulas": [{"formula": "Ac3SbO7", "space_group": "Cmcm", "share_of_atoms": 0.5, "formation_energy_eV_per_atom": -3.108, "structure_is_by_analogy": true}, {"formula": "AcSbO4", "space_group": "P2_1/c", "share_of_atoms": 0.273, "formation_energy_eV_per_atom": -2.596, "structure_is_by_analogy": true}, {"formula": "Lu2O3", "space_group": "Ia-3", "share_of_atoms": 0.227, "formation_energy_eV_per_atom": -3.86, "structure_is_from": "the Materials Project"}], "energy_above_that_mixture_meV_per_atom": -19}, "notes_on_the_results": {"notes": ["Through its 6 O, Lu shares edges with 6 Ac, and corners with 2 Lu (Lu–O–Lu 123°) and 4 Sb. Through its 8 O, Ac1 shares edges with 4 Lu, 6 Ac and 2 Sb. Through its 8 O, Ac2 shares edges with 2 Lu, 6 Ac and 4 Sb. Through its 6 O, Sb shares edges with 6 Ac, and corners with 4 Lu and 2 Sb (Sb–O–Sb 142°).", "The formation energy is relative to hcp Lu (ferromagnetic in r²SCAN, unlike the real metal; the moments lower that metal by about 25 meV per Lu atom), fcc Ac, rhombohedral Sb and O₂ molecules.", "The relaxed crystal is itself among the listed phases, one built by analogy with a form of Gd₂InSbO₇.", "No moments survive from a start with parallel spins.", "The band gap is indirect, from the zone-boundary point k = (0, 0, 1) to Γ. The least direct gap lies at Γ. Here k is in the reciprocal axes of the conventional cell."]}, "run_times": {"relaxation_and_ground_state": ["The learned potential PET-MAD, first guess at the structure, which DFT may not use (22 atoms): 10 s on 4 vCPUs (AMD EPYC).", "r²SCAN single point, 3 runs (22 atoms): from 26 s (16 k-points) to 1.9 min (3×3×3 k-mesh, spin-polarised) on 4 vCPUs (Intel Xeon), summing to 3.9 min.", "r²SCAN relaxation (22 atoms, 3×3×3 k-mesh, 8 steps): 79 s on 16 vCPUs (Intel Xeon).", "r²SCAN single point with band energies (22 atoms, 3×3×3 k-mesh, bands at 58 k-points): 30 s on 16 vCPUs (Intel Xeon).", "r²SCAN single point with band energies (22 atoms, 3×3×3 k-mesh, bands at 8 k-points): 40 s on 4 vCPUs (Intel Xeon).", "r²SCAN+SOC single point with band energies, 2 runs (22 atoms, 16 k-points): 2.6 min (bands at 11 k-points) and 14 min (with a search for the band edges over many further k-points) on 16 vCPUs (Intel Xeon).", "Together these used 5.2 vCPU-hours."]}}